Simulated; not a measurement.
{"formula": "Sc2CuAl", "space_group": "Amm2", "property": "orbital make-up of the electronic states", "method": {"name": "r²SCAN, with Löwdin's projections of the states", "program": "our DFT code", "known_error": "In our tests on 61 crystals, our DFT code and VASP agreed within 0.05 eV on a centre and 1 point on a share nine times in ten, but another choice of orbitals often changes a share by 10 to 60% of itself, and typically moves a centre by 0.1 eV, or by 0.3 for an early metal's d and 0.7 for a metal's p."}, "notes": ["Our DFT code projects the states on free atoms' orbitals, made orthogonal by Löwdin's method, and our own script averages over energy, so counts and shares are approximate.", "A shell's centre is the mean energy of the middle 80% of its filled states, over all its element's atoms, and its marks are the means around their 10% and 90% points. Its count includes its share of the bonds, so a formally empty shell has one too.", "Energies are from the Fermi level, and states are counted down to −12 eV, or −17 for Sc 3d and Al 3p. A shell may have gaps between its marks, so its centre is a mean and needn't be a level. Weight in a distant band can pull a mark far out, and the centre too.", "Densities of states are of both spins, and are converged to about 5%, except beside narrow peaks and in dips. Those at the Fermi level are averaged over about 0.1 eV, so beside a steep edge they take in its tail.", "The rest of the states lies in shells that aren't named, such as most elements' outer s, or in no orbital, as between the atoms. Most metals' empty p shells aren't projected on, so their neighbours' counts and shares take in part of that weight.", "The d shell of Sc is wide enough to take in part of the neighbours' states, so its weight in the filled states and at the Fermi level can be too high."], "caution": "The crystal's structure or ground state is in some doubt; see the notes after the results.", "structure": {"cell": {"a": 4.254, "b": 3.356, "c": 10.655}, "sites": [["Sc", "2a", 0, 0, 0], ["Sc", "2b", 0.5, 0, 0.3115], ["Cu", "2a", 0, 0, 0.725], ["Al", "2b", 0.5, 0, 0.5904]], "relaxed_in": "r²SCAN", "starting_structure": "a calculated one from the Alexandria database"}, "values": {"filled_shells": {"Sc 3d": {"electrons_per_atom": 1.8, "centre_eV": -1.43, "lower_mark_eV": -4.0, "upper_mark_eV": -0.2}, "Cu 3d": {"electrons_per_atom": 9.7, "centre_eV": -3.24, "lower_mark_eV": -3.6, "upper_mark_eV": -2.7}, "Al 3p": {"electrons_per_atom": 2.8, "centre_eV": -2.13, "lower_mark_eV": -4.9, "upper_mark_eV": -0.4}}, "states_at_the_fermi_level_per_eV_per_atom": 0.72, "mean_states_per_eV_per_atom_in_ranges_from_the_fermi_level": {"−1.5 to 0 eV": 0.73, "−0.3 to 0 eV": 0.71, "0 to 0.3 eV": 0.8, "0 to 1.5 eV": 0.85}, "shares_at_the_fermi_level_percent": {"Sc 3d": 69, "Al 3p": 12, "Cu 3d": 4, "the rest": 16}, "states_at_the_fermi_level_per_eV_per_atom_of_its_element": {"Sc 3d": 0.98, "Cu 3d": 0.11, "Al 3p": 0.34}}, "ground_state": {"method": "r²SCAN", "program": "our DFT code", "energy_above_hull_meV_per_atom": 74, "magnetic_order": "ferromagnetic", "kind_of_order_is_decided_in_this_method": false}, "notes_on_the_results": {"notes": ["Within 1.5 eV of the Fermi level the density of states, per eV and atom and averaged over about 0.1 eV, is highest (1.14) at +0.65 eV. Within 1.5 eV of the Fermi level it is lowest (0.51) at −1.40 eV.", "The remaining notes are on the crystal's structure and ground state.", "Another structure of this formula, one from Alexandria in space group P4/mmm, lies 61 meV per atom below the crystal.", "The magnetic order is undecided, since the lowest states are too close to rank with confidence. DFT often gives a metal weak moments that the real one lacks, so this one's may not be real."]}, "run_times": {"this_property": ["Our DFT code, r²SCAN single point with density of states (4 atoms, 968 k-points, 6,400-point k-mesh for the density of states, spin-polarised): 58 s on 16 vCPUs (Intel Xeon)."]}}